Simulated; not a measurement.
{"series": "P in place of Si at the grain boundaries of CoSi (B20)", "what_changes": "the boundary", "about": "These values are gathered from the members' own records, and the series may have further members that aren't given here. A pair of members is compared in the methods that have both. The methods disagree on it if two put it in opposite orders, each by more than any stated margin, and it's otherwise too close to tell if one is within that margin. Signs are counted likewise. A percentage is null where the mean size is within the margin. Agreement between methods doesn't show that they're right.", "quantities": [{"quantity": "segregation energy, in eV: the guest's lowest form at the boundary less its lowest in the bulk, so negative where it's bound", "methods_and_checks": ["A guest is kept to its named sort of site, in the bulk too, though it may prefer another. In our tests on 6 cases in conducting compounds, twice the area moved the lowest segregation energy by 0.03 eV on average (3% of the mean size, and at most 0.05 eV), and the change in the work of separation by 0.02 eV on average (2% of the mean size, and at most 0.03 eV). Harder searches on other potentials found a form over 0.05 eV lower, in the bulk or at the boundary, in 1 of 20 random cases, and on the faces in 1 of 20. The wider cells were of NiAl, RuAl and TiN, the searches were in those, ZrN and TaN, and neither had a silicide or an antisite. Too few measurements could be compared to pass or fail our segregation energies in conducting compounds. Against the only one, a loosely measured free energy in NiAl, r²SCAN bound the guest too strongly, by 438% of the measured size."], "members": [{"member": "(110) twin boundary"}, {"member": "Σ5 (210) twin boundary"}, {"member": "Σ3 (112) twin boundary"}, {"member": "Σ3 (111) twin boundary"}]}]}